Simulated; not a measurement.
{"formula": "Ge2ON2", "space_group": "Cmc2_1", "property": "effective masses", "method": {"name": "r²SCAN without spin–orbit coupling or phonons, as the bare bands' conductivity masses, averaged over each edge's carriers at 300 K", "program": "The DFT code and BoltzTraP2 26.3.1", "known_error": "We have no test on bands as narrow as its holes', whose masses depend strongly on the functional, and whose real carriers often hop as small polarons, while in our tests the electrons' masses of 12 semiconductors were 8% off HSE06's."}, "notes": ["A carrier's mass is the harmonic mean over directions.", "The distance to the next band is the least at one k-point, among the states within 0.1 eV of the edge.", "The remaining notes are on the crystal's structure and ground state.", "A crystal with this formula and space group has been made, but this one began from another, predicted structure, and needn't have the same arrangement of atoms.", "The gap in r²SCAN is typically 20 to 30% too narrow, by our tests."], "caution": "The crystal's structure or ground state is in some doubt; see the notes after the results.", "values": {"electron_mass_mₑ": 0.32, "electron_masses_by_direction_mₑ": {"along a": 0.25, "along b": 0.34, "along c": 0.38}, "electron_density_of_states_mass_mₑ": 0.32, "effective_density_of_conduction_states_at_300_K_per_cm3": 4.5e+18, "conduction_bottom_at": "Γ", "distance_to_the_next_conduction_band_eV": 1.37, "hole_mass_mₑ": 3.8, "hole_masses_by_direction_mₑ": {"along b": 2.1, "along c": 4.5, "along a": 10}, "hole_density_of_states_mass_mₑ": 4.6, "effective_density_of_valence_states_at_300_K_per_cm3": 2.4e+20, "valence_top_at": "Γ", "distance_to_the_next_valence_band_eV": 0.09}, "structure": {"cell": {"a": 3.063, "b": 17.633, "c": 4.84}, "sites": [["Ge", "4a", 0, 0.0574, 0], ["Ge", "4a", 0, 0.2912, 0.3066], ["O", "4a", 0, 0.0337, 0.3534], ["N", "4a", 0, 0.227, 0.6127], ["N", "4a", 0, 0.3901, 0.4238]], "relaxed_in": "r²SCAN", "starting_structure": "a calculated one from the Alexandria database"}, "ground_state": {"method": "r²SCAN", "program": "dft", "energy_above_hull_meV_per_atom": 34, "magnetic_order": "none"}, "notes_on_the_results": {"notes": ["The remaining notes are on the crystal's structure and ground state.", "The crystal's relaxation moved far from the starting structure.", "Another structure of this formula, a measured one (COD 1001224) in space group Cmc2_1 too but with its atoms arranged differently, lies 30 meV per atom below the crystal."]}, "run_times": {"this_property": ["r²SCAN single point with band energies, 2 runs (10 atoms, 80 k-points): 13 s (bands at 65 k-points) and 15 s (bands at 96 k-points) on 4 vCPUs (AMD EPYC).", "r²SCAN single point with band energies, 4 runs (10 atoms, 80 k-points): from 8 s (bands at 273 k-points) to 20 s (bands at 181 k-points) on 16 vCPUs, summing to 53 s.", "BoltzTraP2, band interpolation and Boltzmann transport (10 atoms, 3 bands, 591 irreducible k-points): 29 s on 4 vCPUs (AMD EPYC).", "Together these used 18 vCPU-minutes."]}}